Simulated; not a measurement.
{"step": "SiCH2CHCH2* → CH2CHCH2* + Si*", "face": "NiSi₂(111)", "about": "Part of a network of reactions for the thermal atomic layer deposition of NiSi2 on itself. The slab was cut from the crystal at rev-vdW-DF2's lattice (a = 5.437 Å), and is 10.9 Å thick, with its lowest 50% of atoms held and Si outermost. In rev-vdW-DF2 it had the lowest surface energy of 18 endings of 9 low-index faces that aren't polar, each in its smallest cell, at chemical potentials midway between those of the film's equilibria with its two neighbouring solids. In rev-vdW-DF2's tests of this slab with Cl, CO and an adatom, a finer k-mesh than the energies' moved an energy of adsorption by up to 0.02 eV (2.5%), a wider cell (where the site was the same) by 0.009 eV (1.1%), and more held layers by 0.01 eV (1.2%), where the percentages are of those energies' mean size.", "method": "Plane-wave PAW DFT in our DFT code. rev-vdW-DF2 made the structures and vibrations, from starts that learned potentials proposed, and r²SCAN+rVV10, optB88-vdW and RPBE are single points on those structures. optB88-vdW is close kin to rev-vdW-DF2, so their agreement shows little, and RPBE has no dispersion, so it binds large fragments too weakly. A star marks what is adsorbed. Each fragment is alone in its cell on a clean face, where a film that grows is crowded and rough. Energies are electronic, with no zero-point energy unless they say so. The slab is Ni36Si72, with its lowest 54 atoms held, in a cell of 1.15 nm² by 27.5 Å, with a dipole correction. Its k-mesh is 2×2 shifted for structures and 3×3 shifted for energies, which are extrapolated from a Gaussian smearing of 0.2 eV. Each energy had a search for lower electronic states. rev-vdW-DF2's also tested for a magnet, and the other methods have spin only where it found one. Wavenumbers are with the slab held still, so by the reduced mass the stretch of a bond to one of its atoms is too low, by up to about half where that atom is much the lighter. Reactants and products are each at their lowest found, and apart, from runs that aren't among those timed here. Atoms count as bonded within 1.22 times the sum of their covalent radii plus 0.1 Å, and hollows of different stacking aren't told apart.", "search": "The learned potential PET-MAD began 18 scans and 40 guesses with the bonds half made, and refined the lowest, which it also tried at 24 other places. Another learned potential climbed from 32 copies of the lowest tops. DFT tried 2 of the lowest paths, and a lower one may exist. Moves between sites and conformers are taken to be faster than the step. One calculator jumped between all these structures, which is the likely cause of any warning on its trajectory's energy.", "known_errors": ["Against 15 barriers of small molecules on Ru, Rh, Ir and NiAl, derived from measurements (three are those of functionals that match molecular beams, one of them RPBE), the mean absolute error was 0.41 eV (46% of the mean size) in rev-vdW-DF2, 0.50 (55%) in r²SCAN+rVV10, 0.35 (39%) in optB88-vdW and 0.16 (18%) in RPBE. On average rev-vdW-DF2 put the 7 from the gas 0.56 eV (77%) too low, the 5 splittings on the surface 0.29 eV (31%) too low and the 3 recombinations 0.28 eV (22%) too high. In rev-vdW-DF2, 29 differences between them of over 0.2 eV (0.87 on average) were 58% off, and 86% had the right sign. So rev-vdW-DF2 missed our pass mark (0.2 eV and 25%, with differences under 50% off and 85% right in sign). RPBE met it. Trends between faces are barely tested. No measured case had a halogen, a precursor or a large ligand, or was on Mo or a silicide.", "A random 162 steps were searched again on PET-MAD alone, about three times as hard and from another seed. In rev-vdW-DF2 its top was over 0.1 eV lower (about 14% of a typical barrier) in 24, and that much higher in 11. Only 10 of the lower ones were converged saddles that lead to the products, and those were at most 0.5 eV lower.", "As a test of the program alone, VASP made r²SCAN+rVV10 single points on the same structures for 1099 steps of smaller fragments without spin. Its barriers differed from our DFT code's by a mean 0.004 eV (0.6% of their mean size), and by at most 0.03."], "outcome": "The top is a saddle that was converged on DFT's forces, with a negative curvature along its mode. DFT relaxations from its two sides gave the structures before and after it. Those could stop at 0.05 eV/Å, so either may be a shelf and no true minimum.", "top_above_the_reactants_eV": {"rev-vdW-DF2": 0.8, "r²SCAN+rVV10": 0.94, "optB88-vdW": 0.8, "RPBE": 0.7, "range": "0.24 eV, 30% of their mean size (0.14 eV without RPBE)"}, "reaction_energy_eV": {"rev-vdW-DF2": -0.05, "r²SCAN+rVV10": 0.05, "optB88-vdW": -0.11, "RPBE": -0.12, "range": "0.17 eV, of values near zero (0.16 eV without RPBE)", "signs": "differ"}, "rates": {"about": "By transition-state theory, at kT/h over the highest in free energy of the top and the two sides, with no tunnelling, diffusion or count of equivalent paths. Where two fragments meet, a constant is per site, and is to be multiplied by both coverages. The adsorbate's atoms vibrate harmonically on a rigid slab, with imaginary modes and those under 50 cm⁻¹ raised to that, which understates the entropy of what is loosely bound.", "°C": [200, 300, 400], "forward": {"rev-vdW-DF2_zero_point_change_to_the_top_eV": -0.04, "rev-vdW-DF2_prefactor_over_the_top_at_300_°C_per_s": "2.1e+13", "log10_rate_constant_per_s": {"rev-vdW-DF2": [5.1, 6.6, 7.7], "r²SCAN+rVV10": [3.7, 5.4, 6.7], "optB88-vdW": [5.1, 6.6, 7.6], "RPBE": [6.1, 7.5, 8.4], "range": [2.4, 2.1, 1.7], "range_without_RPBE": [1.4, 1.2, 1.0]}}, "backward": {"rev-vdW-DF2_zero_point_change_to_the_top_eV": -0.03, "rev-vdW-DF2_prefactor_over_the_top_at_300_°C_per_s": "2.5e+13", "log10_rate_constant_per_s": {"rev-vdW-DF2": [4.5, 6.1, 7.2], "r²SCAN+rVV10": [4.2, 5.8, 7.0], "optB88-vdW": [3.9, 5.6, 6.8], "RPBE": [4.8, 6.4, 7.5], "range": [0.9, 0.8, 0.7], "range_without_RPBE": [0.6, 0.5, 0.4]}}}, "in_rev-vdW-DF2": {"apart": {"SiCH2CHCH2*": "C to 1 Si (×2); Si to 1 Ni and 2 Si", "CH2CHCH2*": "C to 1 Si (×3)", "Si*": "Si to 1 Ni and 3 Si"}, "along_the_path": {"before": {"eV_against_the_top_on_the_structures_mesh": -0.77, "parting_C6–Si9_Å": 1.93, "bonded": "C to 1 Si (×2); Si to 1 Ni and 2 Si"}, "top": {"eV_against_the_top_on_the_structures_mesh": 0.0, "parting_C6–Si9_Å": 2.04, "bonded": "C to 1 Si; Si to 1 Ni and 2 Si"}, "after": {"eV_against_the_top_on_the_structures_mesh": -0.62, "parting_C6–Si9_Å": 3.66, "bonded": "C to 1 Si; Si to 1 Ni and 3 Si"}}, "at_the_top": {"bonds_to_the_slab_Å": {"C1–Si(s)": [2.04], "Si9–Ni(s)": [2.34], "Si9–Si(s)": [2.36, 2.54]}, "own_bonds_Å": {"C1–H2": 1.1, "C1–H3": 1.1, "C1–C4": 1.45, "C4–H5": 1.09, "C4–C6": 1.45, "C6–H7": 1.1, "C6–H8": 1.1, "C6–Si9": 2.04}, "bader_charge_e": -0.22, "bader_charges_e": {"C1": -0.47, "H2": 0.03, "H3": 0.04, "C4": -0.05, "H5": 0.04, "C6": -0.45, "H7": 0.04, "H8": 0.04, "Si9": 0.56}, "work_function_eV": {"clean": 4.74, "with_it": 4.14}, "d_band_centre_of_the_bonded_atoms_when_clean_eV": -2.67, "largest_move_of_a_slab_atom_Å": 0.2, "wavenumbers_cm-1": "17i 102 132 167 211 253 271 357 443 505 690 714 788 916 951 1034 1043 1175 1200 1346 1398 1416 2925 2962 3010 3028 3075", "structure_Å": "C1 0.00 0.00 2.08; H2 -1.04 -0.03 2.44; H3 0.57 -0.86 2.46; C4 0.69 1.24 2.37; H5 1.78 1.22 2.33; C6 0.10 2.46 2.90; H7 0.81 3.05 3.49; H8 -0.84 2.30 3.45; Si9 -0.54 3.74 1.45; Si(s) -0.14 -0.56 0.12; Ni(s) -0.09 3.66 -0.84; Si(s) -2.13 2.64 0.09; Si(s) -0.18 5.89 0.16"}}, "run_times": ["a search for a fragment's poses with the learned potential PET-MAD (117 atoms): 1,113 s on 16 vCPUs (AMD EPYC).", "a search for a step's saddles with the learned potential PET-MAD (117 atoms): 1,068 s on 16 vCPUs (AMD EPYC).", "rev-vdW-DF2 search for a saddle and its ends in our DFT code, with the learned potential PET-MAD choosing the steps, 2 runs (117 atoms): 416 to 712 s each on 16 vCPUs (AMD EPYC).", "rev-vdW-DF2 relaxation of a slab in our DFT code (108 atoms): 33 s on 16 vCPUs (AMD EPYC).", "rev-vdW-DF2 single point on a slab in our DFT code, with a search for lower electronic states, 3 runs (108 to 117 atoms): 26 to 305 s each on 16 vCPUs (AMD EPYC).", "r²SCAN+rVV10 single point on a slab in our DFT code, with a search for lower electronic states, 2 runs (108 to 117 atoms): 128 to 139 s each on 16 vCPUs (AMD EPYC).", "optB88-vdW single point on a slab in our DFT code, with a search for lower electronic states, 2 runs (108 to 117 atoms): 47 to 59 s each on 16 vCPUs (AMD EPYC).", "RPBE single point on a slab in our DFT code, with a search for lower electronic states, 2 runs (108 to 117 atoms): 45 to 50 s each on 16 vCPUs (AMD EPYC).", "searches for saddles and their ends with a learned potential, and not DFT (117 atoms): 19 s on one shared H100.", "rev-vdW-DF2 force constants of an adsorbate by finite differences in our DFT code, 2 runs (117 atoms): 573 to 583 s each on 16 vCPUs (AMD EPYC)."]}